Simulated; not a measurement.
{"formula": "TlYSe2", "space_group": "P6_3/mmc", "property": "refractive index and optical absorption", "method": {"name": "r²SCAN+rVV10 by independent particles, moved to HSE06's gap, without excitons, local fields, phonons or spin–orbit coupling", "program": "dft", "known_error": "In our tests on 54 crystals with direct gaps over 1.2 eV, it missed the refractive index measured below the gap by 3% on average, while Abbe numbers were about a quarter too high, and absorption near the edge was often only half the measured."}, "notes": ["If p, d or f levels of Tl form a band edge, spin–orbit coupling mixes them, which can brighten a weak or forbidden transition, though not one that parity forbids.", "The onsets share the error of HSE06's gap. In our tests on 56 compounds of Tl, Pb or Bi, HSE06 without spin–orbit coupling missed the measured gap by 0.5 eV on average, and was usually too wide.", "The remaining notes are on the crystal's structure and ground state.", "The gap in r²SCAN+rVV10 is typically 20 to 30% too narrow, by our tests.", "With spin–orbit coupling a gap in r²SCAN+rVV10 is usually too narrow, so it needn't be nearer the real one than the gap without."], "caution": "Some of these results are doubtful; see the notes after them.", "values": {"refractive_index_at_long_wavelengths": 2.7, "electronic_permittivity": 7.31, "refractive_index_at_589_nm": 2.94, "refractive_index_at_589_nm_by_polarisation": {"across c": 2.9, "along c": 3.03}, "birefringence_at_long_wavelengths": 0.105, "birefringence_at_589_nm": 0.13, "abbe_number": null, "onset_of_direct_absorption_at_1_per_μm_eV": 3.14, "onset_above_band_gap_eV": 1.4, "onset_of_direct_absorption_at_10_per_μm_eV": 3.56, "direct_absorption_at_589_nm_per_μm": 0, "efficiency_of_an_ideal_solar_cell_0.5_μm_thick_by_direct_absorption_percent": 1.8}, "structure": {"cell": {"a": 4.129, "c": 15.464}, "sites": [["Tl", "2c", "1/3", "2/3", 0.25], ["Y", "2a", 0, 0, 0], ["Se", "4f", "1/3", "2/3", 0.603]], "relaxed_in": "r²SCAN+rVV10", "starting_structure": "a calculated one from the Alexandria database"}, "ground_state": {"method": "r²SCAN+rVV10", "program": "dft", "energy_above_hull_meV_per_atom": 0, "magnetic_order": "none"}, "notes_on_the_results": {"notes": ["Every transition is moved up by 0.34 eV, which makes the least direct gap 2.84 eV, as in HSE06. The band gap in HSE06 is 1.74 eV, and without phonons nothing is absorbed between the two.", "The transition across r²SCAN+rVV10's least direct gap, at Γ, is weak: its Kane energy 2|p|²/m is 0.05 eV, as a mean over polarisations (0.07 across c and 0.00 along c). That is summed over the 2 transitions within about 0.03 eV of the lowest. The first transition at that point whose mean Kane energy is 1 eV or more lies 0.16 eV higher.", "The polarisations' onsets lie close together: their spread, from where one reaches 1 per μm to where all do, is 0.01 eV.", "Up to 10 eV, the mean ε₂, smoothed by 0.1 eV, has peaks of 17 at 4.0 eV, 13 at 5.3 eV and 3.8 at 7.9 eV.", "The mean index rises by 0.2157 from 656 to 486 nm, for an Abbe number of 9.0, which doesn't count, since with phonons the crystal would absorb some of that light across its indirect gap.", "Sunlight (AM1.5G) offers 21.3 mA/cm² above the band gap of 1.74 eV, of which a film 500 nm thick on a mirror, with no reflection at its front, absorbs 1.4 by direct transitions. With only the radiative loss of a perfect absorber with that gap, a film's efficiency would be 1.8%. With so indirect a gap a real film also absorbs with a phonon's help, as silicon does, and could be far more efficient.", "Spin–orbit coupling, which is left out, narrows the least direct gap by 0.18 eV, and may move the onsets by as much."]}, "run_times": {"this_property": ["HSE06 single point with band energies (8 atoms, 98 k-points, bands at 4 k-points): 18 s on 16 vCPUs (AMD EPYC).", "r²SCAN+rVV10 single point with independent-particle optics (8 atoms, 98 k-points, 107 bands, k·p interpolation between the k-points): 53 s on 4 vCPUs (Intel Xeon).", "r²SCAN+rVV10 single point with independent-particle optics (8 atoms, 98 k-points, 1 k-point for the optics, 26 empty bands): 25 s on 4 vCPUs (Intel Xeon).", "Together these used 10 vCPU-minutes."]}}